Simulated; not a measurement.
{"formula": "CeDyS3", "space_group": "Pnma", "property": "orbital make-up of the electronic states", "method": {"name": "r²SCAN, with Löwdin's projections of the states", "program": "our DFT code", "known_error": "In our tests on 61 crystals, our DFT code and VASP agreed within 0.05 eV on a centre and 1 point on a share nine times in ten, but another choice of orbitals often changes a share by 10 to 60% of itself, and typically moves a centre by 0.1 eV, or by 0.3 for an early metal's d and 0.7 for a metal's p."}, "notes": ["Our DFT code projects the states on free atoms' orbitals, made orthogonal by Löwdin's method, and our own script averages over energy, so counts and shares are approximate.", "A shell's centre is the mean energy of the middle 80% of its filled states, over all its element's atoms, and its marks are the means around their 10% and 90% points. Its count includes its share of the bonds, so a formally empty shell has one too.", "The shares of the highest filled and the lowest empty state are means over any states that are degenerate with them. Those within 0.3 eV can differ, since a flatter band nearby can outweigh that state.", "The rest of the states lies in shells that aren't named, such as most elements' outer s, or in no orbital, as between the atoms. Most metals' empty p shells aren't projected on, so their neighbours' counts and shares take in part of that weight.", "The d shells of Ce and Dy are wide enough to take in part of the neighbours' states, so their weight in the filled states can be too high.", "These states are calculated without spin–orbit coupling, which would split Ce 4f.", "The remaining notes are on the crystal's structure and ground state.", "Dy is calculated as trivalent, with its 4f electrons held in the core, so their moment and levels are left out. Its PAW file is pslibrary's, regenerated with an added f projector that was set by agreement with VASP.", "r²SCAN leaves the 4f electron of trivalent Ce at the Fermi level, which can make an insulator a metal. A partly filled 4f shell has several states in r²SCAN, and a calculation can end in one that is up to 0.1 eV per atom above the lowest.", "Beside the open 4f shell of trivalent Ce, Eu or Yb, the gap in r²SCAN usually opens at the 4f levels, and was 4 to 8 times too narrow in our tests on five oxides.", "r²SCAN can choose the wrong magnetic order, or give one to a crystal that really has none."], "caution": "The crystal's structure or ground state is in some doubt; see the notes after the results.", "structure": {"cell": {"a": 7.414, "b": 4.011, "c": 15.393}, "sites": [["Ce", "4c", 0.1425, 0.25, 0.2007], ["Dy", "4c", 0.2688, 0.25, 0.9563], ["S", "4c", 0.0122, 0.25, 0.3959], ["S", "4c", 0.1507, 0.25, 0.784], ["S", "4c", 0.3735, 0.25, 0.5618]], "relaxed_in": "r²SCAN", "starting_structure": "a calculated one from the Materials Project"}, "values": {"filled_shells": {"Ce 5d": {"electrons_per_atom": 1.8, "centre_eV": null, "lower_mark_eV": null, "upper_mark_eV": -2.2}, "Ce 4f": {"electrons_per_atom": 1.2, "centre_eV": -0.36, "lower_mark_eV": -2.6, "upper_mark_eV": 0.0}, "Dy 5d": {"electrons_per_atom": 1.8, "centre_eV": null, "lower_mark_eV": null, "upper_mark_eV": -2.0}, "S 3p": {"electrons_per_atom": 4.7, "centre_eV": -3.13, "lower_mark_eV": -4.6, "upper_mark_eV": -1.7}}, "shares_within_0.3_eV_of_the_valence_band_top_percent": {"Ce 4f": 95, "Ce 5d": 2, "S 3p": 2, "Dy 5d": 1, "the rest": 1}, "shares_within_0.3_eV_of_the_conduction_band_bottom_percent": {"Ce 5d": 38, "Ce 4f": 30, "Dy 5d": 20, "S 3p": 6, "the rest": 6}, "shares_of_the_highest_filled_state_percent": {"Ce 4f": 96, "S 3p": 3}, "shares_of_the_lowest_empty_state_percent": {"Ce 5d": 54, "Dy 5d": 28, "Ce 4f": 6, "S 3p": 4, "the rest": 9}, "other_spins_edge_below_the_valence_band_top_eV": 1.06, "other_spins_edge_above_the_conduction_band_bottom_eV": 0.08, "top_and_bottom_have_opposite_spins": true}, "ground_state": {"method": "r²SCAN", "program": "our DFT code", "energy_above_hull_meV_per_atom": 3, "magnetic_order_without_the_4f_moments_of_Dy": "ferromagnetic", "kind_of_order_is_decided_in_this_method": false}, "notes_on_the_results": {"notes": ["Part of Ce 5d lies far down, among the s bands, which pull its lower mark down to −12.6 eV, and can pull its centre too, which comes out at −4.49 eV, so neither is given as a value.", "Part of Dy 5d lies far down, among the s bands, which pull its lower mark down to −12.6 eV, and can pull its centre too, which comes out at −4.36 eV, so neither is given as a value.", "Energies are from the valence-band top, and states are counted down to −12 eV, or −17 for Ce 5d, Dy 5d and S 3p. A shell may have gaps between its marks, so its centre is a mean and needn't be a level. Weight in a distant band can pull a mark far out, and the centre too.", "The remaining notes are on the crystal's structure and ground state.", "The magnetic order is undecided, since the lowest states are too close to rank with confidence.", "The gap depends on the order: in r²SCAN and on the same k-points, another state, with opposed spins and no net moment, has a gap that is 0.06 eV wider.", "A distortion to a lower symmetry shifts atoms by up to 0.03 Å, which is averaged out in the structure that is given."]}, "run_times": {"this_property": ["Our DFT code, r²SCAN single point with density of states (40 atoms, 48 k-points, 224-point k-mesh for the density of states, spin-polarised): 8.9 min on 16 vCPUs (AMD EPYC)."]}}